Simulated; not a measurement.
{"formula": "C20H6F10N2", "space_group": "P-1", "property": "refractive index and optical absorption", "method": {"name": "r²SCAN+rVV10 by independent particles, moved to HSE06's gap, without excitons, local fields, phonons or spin–orbit coupling", "program": "dft", "known_error": "In our tests on three crystals of molecules or rare-gas atoms the refractive index was 6 to 9% too high, partly because their relaxed cells are denser than the measured ones."}, "notes": ["Local fields, which are strong in a molecule or a molecular ion, would lower the index most along its bonds, and can halve the birefringence.", "The onsets rest on HSE06's gap, which is too narrow in such crystals, and leave out excitons, which lower a real edge and so take back much of that error, or reverse it. In our two tests, that gap lay 0.3 and 0.4 eV above the measured edge of absorption.", "Coordinates of k are in the reciprocal axes of the conventional cell."], "caution": "The crystal's structure or ground state is in some doubt; see the notes after the results.", "structure": {"cell": {"a": 5.735, "b": 7.78, "c": 9.871, "alpha": 111.59, "beta": 99.53, "gamma": 96.3}, "sites": [["C", "2i", 0.0423, 0.3582, 0.2042], ["C", "2i", 0.1847, 0.6939, 0.2379], ["C", "2i", 0.2238, 0.5277, 0.255], ["C", "2i", 0.2661, 0.0061, 0.9368], ["C", "2i", 0.3221, 0.8357, 0.9388], ["C", "2i", 0.3644, 0.8513, 0.2906], ["C", "2i", 0.3613, 0.3138, 0.6193], ["C", "2i", 0.4062, 0.1527, 0.6401], ["C", "2i", 0.442, 0.1665, 0.9962], ["C", "2i", 0.4557, 0.5312, 0.3291], ["H", "2i", 0.091, 0.2541, 0.2483], ["H", "2i", 0.085, 0.0143, 0.8904], ["H", "2i", 0.401, 0.2986, 0.9944], ["N", "2i", 0.1588, 0.6663, 0.886], ["F", "2i", 0.0314, 0.2901, 0.8243], ["F", "2i", 0.1442, 0.3181, 0.5492], ["F", "2i", 0.2322, 0.0031, 0.5932], ["F", "2i", 0.3169, 1.0097, 0.2786], ["F", "2i", 0.4927, 0.6204, 0.6479]], "relaxed_in": "r²SCAN+rVV10", "starting_structure": "a measured one from the Crystallography Open Database"}, "values": {"refractive_index_at_long_wavelengths": 1.96, "electronic_permittivity": 3.85, "refractive_index_at_589_nm": 2.24, "refractive_index_at_589_nm_by_polarisation": {"at 27° from c": 1.47, "at 31° from b": 1.93, "at 48° from a": 3.03}, "birefringence_at_long_wavelengths": 0.988, "birefringence_at_589_nm": 1.566, "abbe_number": null, "onset_of_direct_absorption_at_1_per_μm_eV": 2.64, "onset_above_band_gap_eV": 0.11, "onset_of_direct_absorption_at_10_per_μm_eV": 2.64, "direct_absorption_at_589_nm_per_μm": 0, "efficiency_of_an_ideal_solar_cell_0.5_μm_thick_by_direct_absorption_percent": 9.4}, "ground_state": {"method": "r²SCAN+rVV10", "program": "dft", "energy_above_hull_meV_per_atom": 364, "magnetic_order": "none"}, "notes_on_the_results": {"notes": ["Every transition is moved up by 0.61 eV, which makes the least direct gap 2.64 eV, as in HSE06. The band gap in HSE06 is 2.53 eV, and without phonons nothing is absorbed between the two.", "The transition across r²SCAN+rVV10's least direct gap, at a point near k = (−0.51, 0.11, 0.15), is allowed: its Kane energy 2|p|²/m is 2.01 eV, as a mean over polarisations.", "Some polarisation reaches 1 per μm at 2.64 eV, and at 3.74 eV all of them do, a spread of 1.10 eV. The first polarisation lies at 48° from a and the last at 24° from c, 87° apart.", "Up to 10 eV, the mean ε₂, smoothed by 0.1 eV, has 6 peaks, of which the lowest in energy and the most prominent are 6.6 at 2.9 eV, 1.1 at 3.9 eV, 2.3 at 4.8 eV and 3.0 at 6.2 eV.", "The mean index rises by 0.6533 from 656 to 486 nm, for an Abbe number of 1.9, which doesn't count, since the crystal absorbs at or near those wavelengths.", "Sunlight (AM1.5G) offers 5.8 mA/cm² above the band gap of 2.53 eV, of which a film 500 nm thick on a mirror, with no reflection at its front, absorbs 4.6 by direct transitions. With only the radiative loss of a perfect absorber with that gap, a film's efficiency would be 9.4%.", "The remaining notes are on the crystal's structure and ground state.", "Its volume ends 8% smaller than in the measured structure from which it began. The calculation leaves out thermal and zero-point expansion.", "In our tests on crystals of molecules, so narrow a gap in r²SCAN+rVV10 was typically 25 to 40% narrower than HSE06's, which may itself be too narrow."]}, "run_times": {"this_property": ["HSE06 single point with band energies (38 atoms, 30 k-points, bands at 8 k-points): 49 s on 32 vCPUs (Intel Xeon).", "r²SCAN+rVV10 single point with independent-particle optics (38 atoms, 45 k-points, 178 bands, k·p interpolation between the k-points): 34 s on 16 vCPUs (Intel Xeon).", "r²SCAN+rVV10 single point with independent-particle optics (38 atoms, 45 k-points, 1 k-point for the optics, 50 empty bands): 16 s on 16 vCPUs (AMD EPYC).", "Together these used 39 vCPU-minutes."]}}